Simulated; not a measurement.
{"formula": "LiGaO2", "space_group": "Pna2_1", "property": "large polarons", "method": {"name": "r²SCAN, by Fröhlich's model and Feynman's solution of it, from the band masses, the Born charges and the vibrations at Γ", "program": "our DFT code", "known_error": "In our tests on six simple semiconductors and halides, the electrons' coupling lay within 20% of the value that follows from measurements in five (listed by Devreese, arXiv:cond-mat/0004497) and was half of it in CuCl (whose measured phonon we took from memory), and holes, edges of d or f bands and compounds of Pb, Bi or Po weren't tested."}, "notes": ["Masses are in electron masses, at the polar phonons' energy from each band edge, and α is the Fröhlich coupling. The model leaves out short-range forces, which can trap a carrier whatever its α.", "The remaining notes are on the crystal's structure and ground state.", "The gap in r²SCAN is typically 20 to 30% too narrow, by our tests."], "caution": "The crystal's structure or ground state is in some doubt; see the notes after the results.", "values": {"electron_frohlich_coupling": 1.43, "electron_polaron_binding_meV": 120, "electron_polaron_mass_m_e": 0.56, "hole_frohlich_coupling": 3.2, "hole_polaron_binding_meV": 278, "hole_polaron_mass_m_e": null, "mean_longitudinal_polar_phonon_meV": 83}, "structure": {"cell": {"a": 5.395, "b": 6.351, "c": 5.008}, "sites": [["Li", "4a", 0.0821, 0.1244, 0], ["Ga", "4a", 0.0827, 0.6261, -0.0043], ["O", "4a", 0.0699, 0.6133, 0.6259], ["O", "4a", 0.0912, 0.1375, 0.6052]], "relaxed_in": "r²SCAN", "starting_structure": "a measured one from the Crystallography Open Database"}, "ground_state": {"method": "r²SCAN", "program": "our DFT code", "energy_above_hull_meV_per_atom": 0, "magnetic_order": "none"}, "notes_on_the_results": {"notes": ["ε∞ is 3.11 and ε₀ is 6.64, and 1/ε∞ − 1/ε₀, as a mean over directions, is 0.171. The longitudinal polar modes that screen most lie between 58 and 96 meV.", "Electrons, at Γ: the conductivity mass is 0.43, and α uses ⟨√m⟩² = 0.42. Summed over the polar modes, α is 1.43, and with a mean phonon of 83 meV the length √(ħ/2mω) is 10.5 Å. The polaron is bound by 120 meV, and its mass is 0.56.", "Holes, at Γ: the conductivity mass is 2.2, and α uses ⟨√m⟩² = 2.1. Summed over the polar modes, α is 3.20, and with a mean phonon of 83 meV the length √(ħ/2mω) is 4.6 Å. The polaron is bound by 278 meV, and its mass is 5.2. With the band's anisotropy, the coupling adds to the polaron's mass, to first order, as α = 4.09 would in a round band. By direction and band, the masses run from about 0.53 to 4.1 or more, so one mass stands for them only roughly. So heavy a carrier, with so short a length, may really be a small polaron, which this model doesn't describe. The band is no ellipsoid, and by a rough estimate its warping could change the polaron's mass by over a fifth. So the polaron's mass counts as no value.", "Each band within 0.12 eV of an edge is calculated out to 0.4 Å⁻¹ from it, and interpolated smoothly between the calculated directions. The conductivity mass is from the carriers' mean squared speed in those bands, by Boltzmann's weights. Their kT is set to two fifths of the phonons' energy, so that a parabolic band's current would be carried at that energy.", "For the coupling and the range of masses, a band is taken as a parabola in each direction, which understates α and the polaron's mass where it flattens further out. Where it doesn't reach the phonons' energy, the parabola is fitted where it comes nearest to that, and is rough. In the coupling, a split-off band counts by its Boltzmann factor at 300 K, or is left out if it's over 0.04 eV away and flat in some direction. A polaron's mass is the conductivity mass times the factor that Feynman's whole solution gives for the ellipsoid that best fits its band.", "The remaining notes are on the crystal's structure and ground state.", "Only estimates put some other structures of this formula higher, so one may still be lower. They rest partly on a stored DFT result in ABINIT's r²SCAN, shifted by a fit to the scale of our DFT code's r²SCAN, and partly on a structure that a learned potential relaxed, and DFT didn't."]}, "run_times": {"this_property": ["Our DFT code, r²SCAN DFPT Γ-point phonons, permittivity and Born charges with their ground state (16 atoms, 54 k-points, further k-points of its own for the field's response): 2.0 min on 4 vCPUs (Intel Xeon Platinum 8259CL).", "Our DFT code, r²SCAN single point with band energies (16 atoms, 54 k-points, bands at 56 k-points): 20 s on 4 vCPUs (AMD EPYC).", "Together these used 9.3 vCPU-minutes."]}}